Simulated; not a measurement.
{"formula": "Ba2NiPt4Ge3", "space_group": "P-4m2", "property": "orbital make-up of the electronic states", "method": {"name": "r²SCAN, with Löwdin's projections of the states", "program": "our DFT code", "known_error": "In our tests on 61 crystals, our DFT code and VASP agreed within 0.05 eV on a centre and 1 point on a share nine times in ten, but another choice of orbitals often changes a share by 10 to 60% of itself, and typically moves a centre by 0.1 eV, or by 0.3 for an early metal's d and 0.7 for a metal's p."}, "notes": ["Our DFT code projects the states on free atoms' orbitals, made orthogonal by Löwdin's method, and our own script averages over energy, so counts and shares are approximate.", "A shell's centre is the mean energy of the middle 80% of its filled states, over all its element's atoms, and its marks are the means around their 10% and 90% points. Its count includes its share of the bonds, so a formally empty shell has one too.", "Energies are from the Fermi level, and states are counted down to −12 eV, or −17 for Ba 5p, Ge 4s and Ge 4p. A shell may have gaps between its marks, so its centre is a mean and needn't be a level. Weight in a distant band can pull a mark far out, and the centre too.", "Densities of states are of both spins, and are converged to about 5%, except beside narrow peaks and in dips. Those at the Fermi level are averaged over about 0.1 eV, so beside a steep edge they take in its tail.", "The rest of the states lies in shells that aren't named, such as most elements' outer s, or in no orbital, as between the atoms. Most metals' empty p shells aren't projected on, so their neighbours' counts and shares take in part of that weight.", "The empty d shell of Ba is projected on for the shares, and not for the counts.", "The d shell of Ba is wide enough to take in part of the neighbours' states, so its weight at the Fermi level can be too high.", "These states are calculated without spin–orbit coupling, which would split Ba 5p and Pt 5d.", "The remaining notes are on the crystal's structure and ground state.", "r²SCAN can give a metal moments that are too large, or that the real one lacks, and can choose the wrong order."], "caution": "The crystal's structure or ground state is in some doubt; see the notes after the results.", "values": {"filled_shells": {"Ba 5p": {"electrons_per_atom": 6.0, "centre_eV": -13.1, "lower_mark_eV": -13.4, "upper_mark_eV": -11.3}, "Ni 3d": {"electrons_per_atom": 8.8, "centre_eV": -1.63, "lower_mark_eV": -3.6, "upper_mark_eV": -0.5}, "Pt 5d": {"electrons_per_atom": 9.1, "centre_eV": -3.45, "lower_mark_eV": -5.0, "upper_mark_eV": -1.6}, "Ge 4s": {"electrons_per_atom": 1.6, "centre_eV": -8.81, "lower_mark_eV": -10.6, "upper_mark_eV": -2.3}, "Ge 4p": {"electrons_per_atom": 3.0, "centre_eV": -3.56, "lower_mark_eV": -6.4, "upper_mark_eV": -0.5}}, "states_at_the_fermi_level_per_eV_per_atom": 0.53, "mean_states_per_eV_per_atom_in_ranges_from_the_fermi_level": {"−1.5 to 0 eV": 0.81, "−0.3 to 0 eV": 0.59, "0 to 0.3 eV": 0.6, "0 to 1.5 eV": 0.46}, "shares_at_the_fermi_level_percent": {"Ge 4p": 31, "Pt 5d": 26, "Ni 3d": 16, "Ba 5d": 15, "Ge 4s": 2, "the rest": 10}, "states_at_the_fermi_level_per_eV_per_atom_of_its_element": {"Ba 5d": 0.4, "Ni 3d": 0.84, "Pt 5d": 0.34, "Ge 4s": 0.039, "Ge 4p": 0.54}}, "structure": {"cell": {"a": 4.462, "c": 10.269}, "sites": [["Ba", "2g", 0, 0.5, 0.2429], ["Ni", "1a", 0, 0, 0], ["Pt", "1c", 0.5, 0.5, 0.5], ["Pt", "1d", 0, 0, 0.5], ["Pt", "2g", 0, 0.5, 0.8787], ["Ge", "1b", 0.5, 0.5, 0], ["Ge", "2g", 0, 0.5, 0.6221]], "relaxed_in": "r²SCAN", "starting_structure": "a calculated one from the Alexandria database"}, "ground_state": {"method": "r²SCAN", "program": "our DFT code", "energy_above_hull_meV_per_atom": 102, "magnetic_order": "antiferromagnetic"}, "notes_on_the_results": {"notes": ["Within 1.5 eV of the Fermi level the density of states, per eV and atom and averaged over about 0.1 eV, is highest (0.97) at −0.70 eV. Within 1.5 eV of the Fermi level it is lowest (0.30) at +1.35 eV.", "The remaining notes are on the crystal's structure and ground state.", "In its magnetic order, a distortion shifts atoms by up to 0.03 Å, which is averaged out in the structure that is given."]}, "run_times": {"this_property": ["Our DFT code, r²SCAN single point with density of states, 2 runs (20 atoms, 200 k-points, 960-point k-mesh for the density of states, spin-polarised): 4.3 to 4.9 min each on 16 vCPUs (AMD EPYC).", "Of these, the runs added for the analysis of the shells (methods run: r²SCAN) used 69 vCPU-minutes.", "Of these, the runs added for the analysis of the Fermi level (methods run: r²SCAN) used 79 vCPU-minutes.", "A calculation may also rest on runs that weren't added for it."]}}